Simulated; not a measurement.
{"material": "amorphous SiO₂/largely crystalline HfO₂ with an oxide layer of 75% B and 25% Sm", "family": "dipole layers between amorphous silica and largely crystalline hafnia", "design": {"dopant": "Sm", "codopant": "B", "share": 75}, "added_cations_1e14_per_cm2": {"B": 5.44, "Sm": 1.81}, "method": "Learned potentials made this structure. NEP89 quenched the two films, and PET-MAD relaxed them, and then, with every mass set to 25 u, melted the middle of the stack at 5000 K, held it at 3200 K for 4.5 ps, cooled it to 1400 K in 9 ps and then to 100 K, and relaxed it. r²SCAN in our DFT code at 500 eV (PAW, Γ point, dipole correction) then relaxed it for up to 12 steps, towards 0.12 eV/Å. Atoms tagged 0 stayed where the potentials put them, and those tagged 2 moved as one body. The undoped stacks' and crystalline oxides' values were calculated beforehand in our DFT code, with the same PAW files. A threshold shift is the vacuum step of a blank, which is the same stack with a layer of HfO₂, less this stack's. The learned potential is poor for open 4f shells, so it melted Y in place of Sm, and only the DFT relaxation tells the two apart. There Sm is trivalent, with its 4f electrons held in the core, so their levels are left out of the gap.", "check_against_measurements": "This method missed its check: for six elements, differences between mean shifts were 0.32 V off, where 0.25 was allowed and predicting no change gives 0.44. That supports a large change's direction, and not its size. The other quantities are unchecked. No measured shift was compared for B. No measured shift was compared for Sm.", "limits": "There is no silicon channel, gate metal or fixed charge, and the layer was put at the interface by hand. The potentials have no explicit long-range electrostatics. PET-MAD's energies favour large dipoles more than r²SCAN's do, so it probably exaggerates differences between layers. The slab's free faces can set its gap. The melt's height is fixed by an assumed volume for each oxide, which the added thickness mostly repeats.", "note": "This is one small glass. Its step scatters from glass to glass by 0.6 to 1.2 V, depending on the layer, so only the mean of many is a prediction. A state's shares are as our DFT code divides it among the atoms, and another division would give other shares.", "caution": "Some of these results are doubtful; see the notes after them.", "zero_of_the_shifts": "The blank only adds HfO₂ to HfO₂, which should shift nothing, yet its vacuum step lies 0.26 ± 0.05 V from that of the stack with no layer, for an unknown cause. So the zero of these shifts is unsure by about that much, and those from the blank were mostly more negative than the measured ones. This layer's mean shift is negative from the blank and positive from the stack with no layer, so the calculation doesn't show which way it moves a threshold.", "threshold_shift_of_all_cells_V": {"mean": -0.208, "standard_error": 0.078, "cells": 127, "mean_from_the_stack_with_no_layer": 0.052}, "r2SCAN": {"vacuum_step_hafnia_less_silica_eV": -2.03, "slab_gap_eV": 4.047, "highest_filled_state_shares": {"O": 0.93, "Si": 0.01, "Hf": 0.01, "Sm": 0.02, "B": 0.03}, "lowest_empty_state_shares": {"O": 0.37, "Si": 0.0, "Hf": 0.63, "Sm": 0.0, "B": 0.0}, "threshold_shift_V": 0.385, "largest_force_left_eV_per_angstrom": 0.088, "dopants": {"B": {"effective_coordination_number": 3.1, "oxygen_bond_angstrom": 1.385, "share_of_its_oxygens_on_Si": 0.31, "share_of_its_oxygens_on_Hf": 0.38}, "Sm": {"effective_coordination_number": 5.3, "oxygen_bond_angstrom": 2.323, "share_of_its_oxygens_on_Si": 0.25, "share_of_its_oxygens_on_Hf": 0.58}}, "Si_O_Si_bridges": 44, "oxygens_on_one_Si": 8, "O_O_bonds": 0}, "structure_from_the_learned_potentials": {"cell_angstrom": [10.5, 10.5, 29.0], "elements": "O O O O O O Si Si Si O O O Si O Si Si Si Si O O O O O Si O O O Si O O Si O O O Si O O O Si O O Si O O O O O Si Si O Si O O O O O Si O O Si O Si O Si Si Si O O Si O O O O Hf Hf O Hf Hf O O Hf O O O Hf O O O O O O O Hf O Hf O O O O O Hf Hf O O O Hf Hf Hf O Hf O Hf O O O Hf O Hf O O O O O Hf O O O O O Hf O O Hf O Hf O O O Hf O O Hf Hf O Sm B O B O O B B O O O O O Sm O O O O B B", "tags": "11001100000011010001100001110101101101101100000100001011100001010101011112222112122221212122212121222122211211112112121221211112221211111111221211111111111111111111", "positions_angstrom": [[0.837, 5.441, 11.998], [3.142, 5.936, 10.876], [2.245, 6.961, 6.056], [9.739, 0.756, 5.269], [0.732, 1.042, 11.088], [6.692, 10.242, 10.524], [4.377, 3.445, 6.837], [8.325, 4.834, 6.618], [2.793, 5.748, 6.984], [3.972, 4.904, 6.205], [1.731, 2.239, 8.907], [9.006, 8.667, 5.597], [5.463, 9.657, 13.894], [4.463, 9.531, 12.641], [6.05, 4.673, 8.845], [7.363, 0.445, 11.819], [5.438, 9.182, 6.673], [8.047, 7.608, 6.394], [8.058, 1.578, 7.04], [2.347, 3.008, 11.329], [4.326, 8.107, 10.393], [2.16, 9.079, 7.806], [0.265, 2.458, 6.846], [9.608, 6.411, 8.628], [4.755, 3.789, 8.397], [6.798, 3.871, 10.031], [2.266, 9.377, 11.303], [0.763, 9.96, 11.345], [3.973, 8.956, 5.998], [8.93, 4.578, 12.274], [6.451, 1.424, 6.918], [7.247, 2.054, 11.783], [3.162, 2.053, 13.666], [10.213, 9.863, 7.476], [10.072, 4.866, 11.19], [10.464, 3.511, 10.399], [1.187, 9.284, 5.399], [5.54, 6.047, 9.513], [3.424, 3.15, 12.498], [9.506, 5.06, 7.73], [9.49, 5.99, 10.171], [2.38, 5.808, 12.304], [5.422, 9.258, 8.316], [1.712, 4.614, 7.456], [3.032, 2.526, 6.723], [6.487, 8.022, 6.267], [5.645, 2.652, 6.206], [4.057, 6.659, 9.752], [9.346, 2.083, 6.18], [3.34, 6.514, 8.297], [2.411, 8.58, 6.27], [6.914, 4.845, 7.464], [6.724, 0.056, 13.353], [8.411, 7.38, 8.003], [0.216, 9.325, 9.945], [8.856, 10.479, 12.017], [1.176, 2.422, 10.424], [0.404, 7.352, 8.4], [8.251, 6.157, 5.68], [1.647, 2.975, 7.478], [6.047, 0.08, 6.114], [3.824, 9.426, 11.164], [5.942, 1.275, 8.45], [6.382, 3.384, 11.53], [10.173, 9.781, 5.855], [5.582, 10.494, 9.361], [8.738, 3.546, 5.696], [4.218, 0.188, 10.212], [0.667, 8.96, 8.42], [4.835, 3.008, 11.736], [0.469, 9.522, 12.932], [4.713, 10.13, 15.256], [0.865, 6.873, 16.074], [2.068, 4.463, 22.198], [9.065, 4.457, 22.205], [0.316, 0.322, 21.907], [0.321, 7.047, 23.3], [7.353, 8.617, 19.511], [4.393, 7.848, 15.982], [7.319, 5.572, 21.92], [9.322, 0.423, 17.498], [7.319, 0.323, 21.914], [5.57, 5.903, 23.731], [0.3, 3.044, 21.716], [3.817, 1.794, 23.3], [8.096, 9.176, 17.623], [2.066, 0.654, 23.717], [0.143, 4.22, 17.765], [5.564, 3.091, 23.684], [2.114, 9.554, 20.069], [2.076, 8.347, 23.663], [3.835, 8.296, 21.711], [0.312, 1.795, 23.299], [4.688, 2.954, 15.217], [3.826, 7.049, 23.299], [3.162, 4.638, 13.126], [9.071, 8.344, 23.677], [4.884, 7.107, 19.197], [2.072, 5.907, 23.723], [2.059, 3.093, 23.666], [5.571, 9.708, 22.195], [0.512, 8.405, 19.606], [9.067, 0.649, 23.724], [3.82, 0.323, 21.905], [5.576, 8.345, 23.674], [7.385, 4.902, 19.592], [8.73, 3.421, 16.716], [5.57, 4.458, 22.207], [2.841, 1.75, 16.018], [3.742, 5.52, 19.572], [3.652, 9.64, 17.506], [3.861, 8.768, 19.336], [5.562, 0.648, 23.722], [5.447, 4.557, 20.069], [2.263, 7.121, 19.13], [7.315, 1.795, 23.307], [5.624, 9.592, 19.965], [9.066, 9.708, 22.198], [0.213, 0.688, 16.087], [9.074, 5.901, 23.728], [3.825, 3.044, 21.718], [7.356, 4.218, 15.439], [3.823, 5.571, 21.915], [1.928, 0.454, 17.091], [9.239, 2.116, 18.498], [3.363, 5.052, 17.66], [8.392, 6.156, 16.288], [9.058, 3.092, 23.682], [7.313, 3.042, 21.722], [2.069, 9.713, 22.191], [9.137, 9.379, 20.054], [0.317, 5.569, 21.914], [9.425, 7.684, 16.787], [0.331, 9.449, 17.898], [0.368, 3.09, 19.474], [1.378, 1.587, 18.655], [8.357, 1.544, 16.09], [9.18, 4.32, 20.124], [1.219, 8.266, 14.434], [1.941, 4.466, 19.975], [0.315, 8.294, 21.714], [7.323, 7.049, 23.306], [1.372, 5.786, 17.652], [7.325, 8.293, 21.716], [5.357, 4.362, 16.506], [10.284, 3.046, 14.3], [10.154, 3.904, 15.219], [3.878, 9.207, 16.01], [7.993, 5.984, 13.941], [10.329, 2.11, 13.477], [3.588, 2.227, 14.977], [7.846, 5.082, 12.944], [7.633, 6.762, 19.123], [6.067, 6.221, 15.567], [2.296, 7.099, 13.28], [2.45, 9.328, 15.532], [10.302, 6.873, 18.491], [9.332, 0.206, 14.082], [7.119, 3.929, 17.932], [9.786, 8.744, 15.142], [6.625, 4.581, 12.603], [6.083, 8.198, 14.299], [7.526, 5.653, 15.232], [5.503, 7.445, 15.278]]}, "structure_after_r2SCAN": {"cell_angstrom": [10.5, 10.5, 29.0], "elements": "O O O O O O Si Si Si O O O Si O Si Si Si Si O O O O O Si O O O Si O O Si O O O Si O O O Si O O Si O O O O O Si Si O Si O O O O O Si O O Si O Si O Si Si Si O O Si O O O O Hf Hf O Hf Hf O O Hf O O O Hf O O O O O O O Hf O Hf O O O O O Hf Hf O O O Hf Hf Hf O Hf O Hf O O O Hf O Hf O O O O O Hf O O O O O Hf O O Hf O Hf O O O Hf O O Hf Hf O Sm B O B O O B B O O O O O Sm O O O O B B", "tags": "11001100000011010001100001110101101101101100000100001011100001010101011112222112122221212122212121222122211211112112121221211112221211111111221211111111111111111111", "positions_angstrom": [[0.882, 5.458, 12.029], [3.156, 5.93, 10.86], [2.245, 6.961, 6.056], [9.739, 0.756, 5.269], [0.869, 1.067, 11.082], [6.851, 10.198, 10.405], [4.377, 3.445, 6.837], [8.325, 4.834, 6.618], [2.793, 5.748, 6.984], [3.972, 4.904, 6.205], [1.731, 2.239, 8.907], [9.006, 8.667, 5.597], [5.721, 9.588, 13.786], [4.636, 9.437, 12.616], [6.05, 4.673, 8.845], [7.545, 0.429, 11.658], [5.438, 9.182, 6.673], [8.047, 7.608, 6.394], [8.058, 1.578, 7.04], [2.408, 3.082, 11.291], [4.344, 8.099, 10.364], [2.16, 9.079, 7.806], [0.265, 2.458, 6.846], [9.608, 6.411, 8.628], [4.755, 3.789, 8.397], [6.867, 3.87, 9.982], [2.36, 9.43, 11.349], [0.841, 9.994, 11.33], [3.973, 8.956, 5.998], [8.997, 4.52, 12.237], [6.451, 1.424, 6.918], [7.303, 2.023, 11.72], [3.295, 2.048, 13.583], [10.213, 9.863, 7.476], [10.137, 4.885, 11.18], [10.53, 3.544, 10.38], [1.187, 9.284, 5.399], [5.549, 6.036, 9.528], [3.517, 3.175, 12.425], [9.506, 5.06, 7.73], [9.529, 6.009, 10.181], [2.436, 5.816, 12.303], [5.422, 9.258, 8.316], [1.712, 4.614, 7.456], [3.032, 2.526, 6.723], [6.487, 8.022, 6.267], [5.645, 2.652, 6.206], [4.067, 6.652, 9.739], [9.346, 2.083, 6.18], [3.34, 6.514, 8.297], [2.411, 8.58, 6.27], [6.914, 4.845, 7.464], [6.982, -0.054, 13.194], [8.411, 7.38, 8.003], [0.305, 9.328, 9.952], [9.072, 10.563, 11.806], [1.234, 2.459, 10.419], [0.404, 7.352, 8.4], [8.251, 6.157, 5.68], [1.647, 2.975, 7.478], [6.047, 0.08, 6.114], [3.913, 9.411, 11.174], [5.942, 1.275, 8.45], [6.46, 3.373, 11.475], [10.173, 9.781, 5.855], [5.649, 10.481, 9.347], [8.738, 3.546, 5.696], [4.35, 0.194, 10.281], [0.667, 8.96, 8.42], [4.9, 3.044, 11.624], [0.565, 9.551, 12.915], [5.053, 10.159, 15.146], [1.119, 6.978, 15.94], [2.471, 4.661, 21.978], [9.468, 4.654, 21.984], [0.72, 0.519, 21.686], [0.725, 7.244, 23.079], [7.701, 8.744, 19.318], [4.634, 7.891, 15.927], [7.722, 5.77, 21.699], [9.71, 0.527, 17.334], [7.722, 0.521, 21.693], [5.974, 6.1, 23.51], [0.704, 3.241, 21.495], [4.221, 1.991, 23.079], [8.436, 9.313, 17.468], [2.47, 0.851, 23.496], [0.522, 4.381, 17.576], [5.968, 3.289, 23.463], [2.526, 9.75, 19.882], [2.48, 8.544, 23.442], [4.238, 8.493, 21.49], [0.716, 1.992, 23.078], [5.231, 2.813, 14.691], [4.229, 7.246, 23.078], [3.233, 4.641, 13.114], [9.475, 8.541, 23.456], [5.368, 7.313, 19.064], [2.475, 6.104, 23.502], [2.463, 3.291, 23.445], [5.975, 9.906, 21.974], [0.926, 8.605, 19.41], [9.471, 0.846, 23.504], [4.224, 0.521, 21.684], [5.979, 8.542, 23.454], [7.787, 5.072, 19.354], [9.136, 3.532, 16.55], [5.974, 4.655, 21.986], [3.447, 1.987, 15.987], [4.164, 5.73, 19.347], [4.003, 9.786, 17.35], [4.265, 8.946, 19.168], [5.966, 0.846, 23.501], [5.853, 4.746, 19.852], [2.708, 7.318, 18.947], [7.719, 1.992, 23.086], [6.02, 9.807, 19.768], [9.47, 9.905, 21.976], [0.627, 0.949, 15.963], [9.478, 6.099, 23.508], [4.229, 3.242, 21.497], [7.682, 4.232, 15.289], [4.226, 5.768, 21.694], [2.339, 0.68, 16.941], [9.708, 2.214, 18.341], [3.738, 5.204, 17.475], [8.662, 6.205, 16.113], [9.462, 3.289, 23.461], [7.717, 3.239, 21.5], [2.473, 9.91, 21.97], [9.51, 9.533, 19.844], [0.721, 5.767, 21.693], [9.65, 7.712, 16.717], [0.772, 9.699, 17.768], [0.788, 3.262, 19.283], [1.908, 1.832, 18.507], [8.683, 1.653, 15.974], [9.572, 4.505, 19.911], [1.45, 8.394, 14.398], [2.332, 4.689, 19.763], [0.719, 8.492, 21.493], [7.727, 7.246, 23.085], [1.755, 5.943, 17.496], [7.728, 8.49, 21.495], [5.618, 4.106, 16.329], [10.556, 3.206, 14.095], [10.498, 4.061, 15.025], [4.18, 9.284, 15.905], [8.087, 6.049, 13.802], [10.519, 2.248, 13.303], [4.021, 2.227, 14.753], [7.923, 5.082, 12.87], [8.099, 6.92, 18.806], [6.276, 6.175, 15.544], [2.404, 7.13, 13.25], [2.761, 9.452, 15.41], [10.722, 7.041, 18.362], [9.446, 0.334, 13.981], [7.548, 3.98, 17.783], [10.045, 8.924, 15.196], [6.703, 4.57, 12.549], [6.31, 8.132, 14.233], [7.735, 5.684, 15.114], [5.721, 7.408, 15.234]]}, "notes_on_the_results": {"known_limit": "Where our DFT code holds a lanthanide's 4f shell in the core, it uses pslibrary's PAW files with an added f projector. That projector was set by agreement with VASP, so a repeat in VASP isn't wholly independent. "}, "run_times": ["melt and quench of 2 cells with the learned potential PET-MAD, 64 runs (164 atoms): 2,184 to 7,458 s each on 4 vCPUs (AMD EPYC, Intel Xeon).", "r²SCAN relaxation in our DFT code, 128 runs (164 atoms): 127 to 865 s each on 16 vCPUs (AMD EPYC, Intel Xeon).", "HSE06 single point in our DFT code, 4 runs (164 atoms): 640 to 742 s each on 16 vCPUs (AMD EPYC, Intel Xeon)."]}